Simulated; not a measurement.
{"formula": "TaNb14Ru", "space_group": "P4/mmm", "property": "plasma frequency and Fermi velocity", "method": {"name": "r²SCAN", "program": "The DFT code and BoltzTraP2 26.3.1", "known_error": "In our tests on 28 metals, its plasma frequencies missed the measured ones by 13% in the median and were mostly too high, most of all in the magnets Fe and FeSn, at 1.7 and 2.6 times the measured."}, "notes": ["BoltzTraP2 interpolated the bands from 3150 irreducible k-points. The sums over the Fermi surface are at 300 K, without spin–orbit coupling. The plasma frequency is Drude's, unscreened. All electrons are taken to have one mean free path λ, which isn't calculated. Correlations that make electrons heavier are left out."], "values": {"plasma_frequency_eV": 6.88, "rms_fermi_velocity_1e5_m_per_s": 5.16, "resistivity_times_mean_free_path_1e-16_ohm_m2": 6.04, "lowest_plasma_frequency_eV": 6.82, "highest_plasma_frequency_eV": 6.9, "resistivity_times_mean_free_path_along_best_axis_1e-16_ohm_m2": 6.0, "resistivity_times_mean_free_path_along_worst_axis_1e-16_ohm_m2": 6.12}, "structure": {"cell": {"a": 6.569, "c": 6.553}, "sites": [["Ta", "1a", 0, 0, 0], ["Nb", "1b", 0, 0, 0.5], ["Nb", "1d", 0.5, 0.5, 0.5], ["Nb", "2e", 0, 0.5, 0.5], ["Nb", "2f", 0, 0.5, 0], ["Nb", "8r", 0.2536, 0.2536, 0.2468], ["Ru", "1c", 0.5, 0.5, 0]], "relaxed_in": "r²SCAN", "starting_structure": "a calculated one from the Alexandria database"}, "ground_state": {"method": "r²SCAN", "program": "dft", "energy_above_hull_meV_per_atom": 7, "magnetic_order": "none"}, "notes_on_the_results": {"notes": ["The plasma frequency is 6.90 eV in the ab plane and 6.82 along c, with a root mean square of 6.88. On their own k-mesh, these sums have 1.20 states per eV and atom at the Fermi level.", "The resistivity times λ is 6.00 × 10⁻¹⁶ Ω m² in the ab plane and 6.12 along c, with a harmonic mean of 6.04."]}, "run_times": {"this_property": ["r²SCAN single point with band energies, 15 runs (16 atoms, 150 k-points): from 9 s (bands at 36 k-points) to 46 s (bands at 788 k-points) on 16 vCPUs (AMD EPYC), summing to 7.5 min.", "BoltzTraP2, band interpolation and Boltzmann transport, 6 runs (16 atoms, 17 bands): from 7 s (36 irreducible k-points) to 98 s (3,150 irreducible k-points) on 4 vCPUs (AMD EPYC), summing to 2.5 min.", "Together these used 2.2 vCPU-hours."]}}